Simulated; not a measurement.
{"formula": "LuRh2", "space_group": "Fd-3m", "property": "relaxed structure and ground state", "method": {"name": "LAK", "program": "VASP 6.6.1", "in_general": "The crystal is relaxed with density functional theory in VASP, a plane-wave PAW code, using LAK, a meta-GGA functional, with spin. DFT starts from a learned potential's guess (PET-MAD or PET-OMat) where that lies near the starting structure, and from the starting structure too where the guess goes far. A few collinear magnetic orders are tried wherever a moment survives, and the relaxation keeps the starting symmetry unless such an order lowers it. All this is at 0 K, for perfectly ordered crystals, without zero-point energy, spin–orbit coupling, a Hubbard U or long-range dispersion forces. VASP gives the energies, forces and stresses, and our own optimiser moves the atoms and the cell, with the stress corrected for the finite cutoff."}, "structure": {"origin_choice": 2, "cell": {"a": 7.53}, "sites": [["Lu", "8a", 0.125, 0.125, 0.125], ["Rh", "16d", 0.5, 0.5, 0.5]], "relaxed_in": "LAK", "starting_structure": "a measured one from the Crystallography Open Database", "before_relaxation": {"space_group": "Fd-3m", "origin_choice": 2, "cell": {"a": 7.416}, "sites": [["Lu", "8a", 0.125, 0.125, 0.125], ["Rh", "16d", 0.5, 0.5, 0.5]]}}, "values": {"volume_Å3_per_atom": 17.79, "density_g_per_cm3": 11.85, "formation_energy_eV_per_atom": -0.734, "band_gap_eV": 0.0, "magnetic_order": "none"}, "measured": ["Measured at an unlisted temperature: a = 7.416 Å (Transactions of the Metallurgical Society of AIME 236, 1509, 1966; COD 1537888). The relaxed volume is 4.7% larger."], "notes_on_the_results": {"notes": ["Relaxed LuRh₂: space group Fd-3m, 6 atoms in the primitive cell, 17.79 Å³ per atom, 11.85 g/cm³", "Neighbours: Lu has 12 Rh at 3.12 Å and 4 Lu at 3.26 Å. Rh has 6 Rh at 2.66 Å and 6 Lu at 3.12 Å [icosahedron].", "Formation energy: −0.734 eV per atom, from hcp Lu (space group P6_3/mmc, ferromagnetic in LAK, unlike the real metal) and fcc Rh (space group Fm-3m).", "Magnetism: no moments. No lower state came from starting with parallel spins.", "Band gap (LAK): none, so it is a metal. The density of states at the Fermi level, averaged over about 0.1 eV, is 0.56 per eV per atom."]}, "run_times": {"this_calculation": ["VASP, LAK single point, 4 runs (6 atoms): from 1.9 min (6×6×6 k-mesh, light settings) to 3.7 min (6×6×6 k-mesh, spin-polarised, light settings) on 4 vCPUs (AMD EPYC), summing to 12 min.", "The learned potential PET-OMat, finite-difference Hessian to precondition DFT's relaxation (6 atoms): 13 s on 4 vCPUs (Intel Xeon).", "VASP, LAK relaxation (6 atoms, 6×6×6 k-mesh, 4 steps): 9.7 min on 4 vCPUs (AMD EPYC).", "VASP, LAK single point with band energies (6 atoms, 432 k-points, bands at 45 k-points): 6.4 min on 4 vCPUs (AMD EPYC).", "Together these used 1.9 vCPU-hours."]}}